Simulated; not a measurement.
{"formula": "Ge5SbTe4", "space_group": "I4/mmm", "property": "electron–phonon coupling and superconductivity", "method": {"name": "An attempt at harmonic phonons and their coupling to the electrons by linear response in PBEsol, with spin–orbit coupling", "program": "dft", "known_error": "In our tests on 11 heavy superconductors it gave 0.4 to 3.4 times the measured transition temperatures, and typically 0.8 times."}, "notes": ["The second relaxation and the linear response have no dispersion forces.", "The second relaxation has no spin–orbit coupling.", "It's in PBEsol since we don't run r²SCAN's linear response with spin–orbit coupling."], "structure": {"cell": {"a": 4.144, "c": 29.729}, "sites": [["Ge", "2a", 0, 0, 0], ["Ge", "4e", 0, 0, 0.2014], ["Ge", "4e", 0, 0, 0.4028], ["Sb", "2b", 0, 0, 0.5], ["Te", "4e", 0, 0, 0.1002], ["Te", "4e", 0, 0, 0.2998]], "relaxed_in": "r²SCAN+rVV10", "starting_structure": "a guess, made by putting other elements into a known structure and scaling its cell"}, "values": {"electron_phonon_coupling_lambda": null, "superconducting_temperature_K": null}, "ground_state": {"method": "r²SCAN+rVV10", "program": "dft", "energy_above_hull_meV_per_atom": 100, "magnetic_order": "none"}, "notes_on_the_results": {"notes": ["No value is given. In PBEsol it has an imaginary harmonic phonon, of 9.1i meV at Γ. The crystal may distort, or be held by its atoms' own motion, or the functional may be wrong. In that phonon, Ge has 75% of the atoms' mean square displacement and Te 23%. That displacement is 100% along c. Of the mean square motion between Ge and its nearest neighbours (Sb and Te), 34% is along the bonds and the rest across them. For the linear response, the crystal was first relaxed again in PBEsol, where its volume is 1.5% smaller."]}, "run_times": {"this_property": ["PBEsol single point, 2 runs (10 atoms): 9 s (49 k-points) and 17 s (400 k-points) on 4 vCPUs (Intel Xeon).", "PBEsol relaxation (10 atoms, 243 k-points, 5 steps): 25 s on 4 vCPUs (Intel Xeon).", "PBEsol+SOC DFPT electron–phonon coupling with its ground state, Boltzmann resistivity and Eliashberg equations, stopped early after an imaginary phonon (10 atoms, 243 k-points, 9-point q-mesh): 27 min on 60 vCPUs (Intel Xeon).", "Together these used 27 vCPU-hours."]}}